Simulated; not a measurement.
{"formula": "ZnSnF6", "space_group": "Fm-3m", "property": "Bader charges", "method": {"name": "r²SCAN, with Bader's analysis of the density", "program": "our DFT code", "known_error": "In our tests on over 100 crystals, our DFT code's and VASP's mean charges of an element differed by 0.01 e in the median, and by about 0.3 e at most, in perchlorates, where our DFT code's match a calculation with all the electrons."}, "notes": ["A Bader charge is not an oxidation state: in a salt it's usually smaller, and in an alloy it also counts how the atoms share the space.", "Our own script averages the atoms' charges, and gives any maximum of the density on a bond between two like atoms of a non-metal or metalloid to those atoms.", "The values leave out spin–orbit coupling.", "The remaining notes are on the crystal's structure and ground state.", "The gap of a halide in r²SCAN is typically 25 to 35% too narrow, by our tests."], "caution": "The crystal's structure or ground state is in some doubt; see the notes after the results.", "values": {"mean_charges_e": {"Zn": 1.6, "Sn": 2.89, "F": -0.75}, "mean_basin_volumes_Å3": {"Zn": 8.3, "Sn": 9.2, "F": 15.9}}, "structure": {"cell": {"a": 7.951}, "sites": [["Zn", "4a", 0, 0, 0], ["Sn", "4b", 0.5, 0.5, 0.5], ["F", "24e", 0.2526, 0, 0]], "relaxed_in": "r²SCAN", "starting_structure": "a calculated one from the Open Quantum Materials Database"}, "ground_state": {"method": "r²SCAN", "program": "our DFT code", "energy_above_hull_meV_per_atom": 22, "magnetic_order": "none"}, "notes_on_the_results": {"notes": ["The basins leave out 10% of the cell, where the density is under 0.001 electrons per bohr³.", "The remaining notes are on the crystal's structure and ground state.", "The crystal lies 22 meV per atom above another structure of this formula, one from the Materials Project in space group R-3."]}, "run_times": {"this_property": ["Our DFT code, r²SCAN single point with Bader charges (8 atoms, 7×7×7 k-mesh): 6 s on 4 vCPUs (AMD EPYC)."]}}